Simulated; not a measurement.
{"formula": "InGa2Al", "space_group": "Pmmm", "property": "optical response and colour of a metal", "method": {"name": "r²SCAN", "program": "dft", "known_error": "In our tests on 21 metals, its reflectance near 633 nm missed the measured one by 4 percentage points in the median, but by 19 to 28 in copper, TiN and AuAl₂, and in an earlier test by 38 in VN."}, "notes": ["The spectrum is that of independent particles, without local fields or spin–orbit coupling. The free electrons' damping isn't calculated, but taken as 0.1 eV. The transitions between bands are smeared by 0.1 eV, and their lifetimes, which would smooth peaks and dips, are left out.", "A reflectance is a flat surface's at normal incidence, and the colour is that of its mirror reflection in daylight. They and ε are means over polarisations. The film is free-standing and has that mean ε, and the sunlight is AM1.5G. The sphere is far smaller than the wavelength, and a value for a range is a mean over photon energy.", "The lowest plasmon is taken as the first energy at which ε₁ rises through zero with an ε₂ under 2, or under 5 if that zero is sharp. The strongest peak of energy loss can lie far higher. Over 8 eV ε₁ often grazes zero, so the plasmon can be many eV wide, and another zero could have counted. Its energy hasn't been tested against measurement."], "structure": {"cell": {"a": 2.92, "b": 3.115, "c": 8.682}, "sites": [["In", "1a", 0, 0, 0], ["Ga", "2r", 0, 0.5, 0.2913], ["Al", "1d", 0.5, 0, 0.5]], "relaxed_in": "r²SCAN", "starting_structure": "a calculated one from the Alexandria database"}, "values": {"unscreened_plasma_energy_of_free_electrons_eV": 9.66, "least_unscreened_plasma_energy_over_polarisations_eV": 9.36, "polarisation_of_plasmon_and_onset": "none, as they are those of the mean ε", "lowest_plasmon_eV": 13.19, "interband_onset_eV": null, "reflectance_percent": {"450 nm": 88, "550 nm": 88, "633 nm": 89, "650 nm": 89}, "permittivity_at_633_nm": {"ε1": -46, "ε2": 21}, "interband_ε2": {"0.5 eV": 134, "0.75 eV": 141, "1 eV": 98, "1.25 eV": 56, "1.5 eV": 38, "2 eV": 19, "3 eV": 6.1, "5 eV": 1.5}, "plasmonic_quality_−ε1/ε2_at_633_nm": 2.1, "colour_CIELAB": {"L*": 95, "a*": 0, "b*": 0, "C*": 0}, "sunlight_absorbed_by_an_opaque_piece_percent": 11, "daylight_through_a_10_nm_film_percent": 11, "width_of_hyperbolic_range_eV": 0.0, "absorption_of_a_small_sphere_in_water_um2_per_um3": {"400 to 700 nm": 3.6, "700 to 1350 nm": 0.88}, "mean_interband_ε2_from_800_to_2500_nm": 94}, "ground_state": {"method": "r²SCAN", "program": "dft", "energy_above_hull_meV_per_atom": 79, "magnetic_order": "none"}, "notes_on_the_results": {"notes": ["The free electrons' plasma energy is 9.66 eV (9.5 along a, 10.1 along b and 9.4 along c). With the transitions between bands, the lowest plasmon lies at 13.19 eV, where the mean ε₁ rises through zero and ε₂, with the free electrons' part, is 0.09.", "Up to 8 eV, the mean ε₂ of the transitions between bands has a local peak of 150 at 0.6 eV. It is already over 1 at 0.3 eV, the lowest energy that is looked at, so no onset is given. A clear window, in which it stays under 1 just above the plasmon, is looked for only where the plasmon lies under 5 eV.", "At 633 nm, depending on the polarisation, it reflects 89% along a, 91% along b and 86% along c, a contrast of 4 points by the unrounded values.", "The absorption of a small sphere of it in water has no strong, clear peak between 0.5 and 5 eV, but rises to 41 μm² per μm³ by 5 eV. The sphere's plasmon needs ε₁ near −3.5 and a small ε₂."]}, "run_times": {"this_property": ["r²SCAN single point with independent-particle optics (4 atoms, 792 k-points, 396-point k-mesh for the optics, 48 bands, k·p interpolation between the k-points): 55 s on 4 vCPUs (AMD EPYC)."]}}